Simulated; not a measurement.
{"formula": "ScPd5Te", "space_group": "P4/mmm", "property": "relaxed structure and formation energy", "method": {"name": "r²SCAN", "program": "dft", "known_error": "On alloys and other crystals with few anions or none in our tests, it missed measured formation enthalpies by 0.05 eV per atom and volumes by 1.5% on average. Its competing phases and elements may have used one too. Put on one zero, their energies agreed within 0.13 meV per atom in nine of ten, but about one magnetic run in fifty ended in another state."}, "notes": ["A learned potential took the relaxation's first steps, and DFT finished it. No distortion of lower symmetry was looked for, except any that an order of spins or orbitals brings, so the crystal may be unstable against one.", "The values with spin–orbit coupling rest on a further run, with no atom moved. All the others leave it out.", "The hull is built from a list of measured and predicted phases of these elements, in the same method. Most of those were relaxed by a learned potential and then loosely by DFT, which in a few left the potential's cell as it was.", "In our tests the cohesive energies of 22 transition metals missed by 0.4 eV per atom on average, and a compound carries its elements' errors in proportion.", "The states at the Fermi level are averaged over about 0.1 eV.", "A label such as Pd1 counts that element's sites, in the structure's order.", "Our list of phases has no other structure of this formula, so none was compared."], "values": {"formation_energy_eV_per_atom": -0.638, "energy_above_hull_meV_per_atom": 17, "cohesive_energy_eV_per_atom": 4.47, "band_gap_eV": 0.0, "states_at_fermi_level_per_eV_per_atom": 0.47, "unenhanced_sommerfeld_coefficient_mJ_per_K2_per_mol_of_atoms": 1.12, "density_g_per_cm3": 9.58, "volume_Å3_per_atom": 17.44, "magnetic_order": "none", "formation_energy_with_spin_orbit_eV_per_atom": -0.63, "band_gap_with_spin_orbit_eV": 0.0, "states_at_fermi_level_with_spin_orbit_per_eV_per_atom": 0.48, "dimensions_of_bonding": 3, "is_polar": false, "nearest_neighbours_Å": {"Pd–Te": 2.7, "Pd–Pd": 2.8, "Sc–Pd": 2.8}, "neighbours": {"Sc": "12 Pd (8 at 2.80 and 4 at 2.88 Å) [cuboctahedron]", "Pd1": "8 Pd at 2.80 Å and 4 Sc at 2.88 Å [cuboctahedron]", "Pd2": "2 Te at 2.70 Å, 2 Sc at 2.80 Å and 6 Pd (2 at 2.80 and 4 at 2.88 Å)", "Te": "8 Pd at 2.70 Å [distorted TePd₈ cube]"}, "lowest_mixture_of_other_formulas": [{"formula": "Sc2Pd8Te", "space_group": "P4/mmm", "share_of_atoms": 0.786, "formation_energy_eV_per_atom": -0.74, "structure_is_by_analogy": true}, {"formula": "Pd3Te2", "space_group": "R32", "share_of_atoms": 0.153, "formation_energy_eV_per_atom": -0.398, "structure_is_from": "OQMD"}, {"formula": "Pd5Te", "space_group": "C2/m", "share_of_atoms": 0.061, "formation_energy_eV_per_atom": -0.208, "structure_is_by_analogy": true}], "energy_above_that_mixture_meV_per_atom": 17}, "structure": {"cell": {"a": 4.068, "c": 7.378}, "sites": [["Sc", "1a", 0, 0, 0], ["Pd", "1c", 0.5, 0.5, 0], ["Pd", "4i", 0, 0.5, 0.2601], ["Te", "1d", 0.5, 0.5, 0.5]], "relaxed_in": "r²SCAN", "before_relaxation": {"source": "a calculated one from the Alexandria database", "space_group": "P4/mmm", "cell": {"a": 4.105, "c": 7.417}, "sites": [["Sc", "1a", 0, 0, 0], ["Pd", "1c", 0.5, 0.5, 0], ["Pd", "4i", 0, 0.5, 0.2621], ["Te", "1d", 0.5, 0.5, 0.5]]}}, "notes_on_the_results": {"notes": ["The formation energy is relative to hcp Sc (ferromagnetic in r²SCAN, unlike the real metal; the moments lower it by about 40 meV per atom), fcc Pd (ferromagnetic in r²SCAN, unlike the real metal; the moments lower it by about 10 meV per atom) and trigonal Te.", "The relaxed crystal is itself among the listed phases, one from Alexandria.", "No lower state came from starting with parallel spins."]}, "run_times": {"relaxation_and_ground_state": ["The learned potential PET-MAD, first guess at the structure, which DFT may not use (7 atoms): 15 s on 4 vCPUs (AMD EPYC).", "r²SCAN single point, 5 runs (7 atoms): from 7 s (294 k-points, light settings) to 13 s (294 k-points, spin-polarised, light settings) on 4 vCPUs, summing to 48 s.", "r²SCAN relaxation (7 atoms, 294 k-points, 9 steps): 30 s on 4 vCPUs (Intel Xeon Platinum 8259CL).", "r²SCAN single point with band energies (7 atoms, 384 k-points, bands at 186 k-points): 17 s on 4 vCPUs (Intel Xeon Platinum 8488C).", "r²SCAN single point with density of states (7 atoms, 144 k-points, 1,152-point k-mesh for the density of states): 15 s on 4 vCPUs (Intel Xeon Platinum 8259CL).", "r²SCAN+SOC single point with density of states (7 atoms, 144 k-points, 1,152-point k-mesh for the density of states): 24 s on 4 vCPUs (AMD EPYC 9R45).", "Together these used 9.9 vCPU-minutes."]}}